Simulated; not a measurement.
{"formula": "Li4InOsO6", "space_group": "C2", "property": "band gap", "method": {"name": "HSE06, without phonons or spin–orbit coupling", "program": "dft", "known_error": "In our one test on a magnet of a 4d or 5d metal HSE06's gap was about 2 eV wider than the measured one, and in 44 magnetic insulators of 3d metals it missed by 0.7 eV on average."}, "notes": ["Whether the gap is direct is judged in the zone of the magnetic cell, which is twice as large as the crystal's primitive cell and folds its bands.", "Excitations within a partly filled d shell can absorb light far below this gap.", "Spin–orbit coupling, which is left out, may change this gap.", "The remaining notes are on the crystal's structure and ground state.", "The magnetic orders were compared without spin–orbit coupling, which is strong on Os, and can change which is lowest.", "r²SCAN can choose the wrong magnetic order, or give one to a crystal that really has none."], "caution": "The crystal's structure or ground state is in some doubt; see the notes after the results.", "structure": {"cell": {"a": 5.28, "b": 9.192, "c": 5.148, "beta": 109.55}, "sites": [["Li", "2a", 0, 0, 0], ["Li", "2a", 0, 0.3192, 0], ["Li", "2a", 0, 0.6333, 0], ["Li", "2b", 0, 0.1532, 0.5], ["In", "2b", 0, 0.8188, 0.5], ["Os", "2b", 0, 0.4862, 0.5], ["O", "4c", 0.232, 0.486, 0.2686], ["O", "4c", 0.2303, 0.3358, 0.7363], ["O", "4c", 0.2284, 0.6407, 0.7387]], "relaxed_in": "r²SCAN", "starting_structure": "a calculated one from the Open Quantum Materials Database"}, "values": {"band_gap_eV": 2.76, "gap_type": "indirect, but nearly direct", "least_direct_gap_eV": 2.77, "band_gap_with_spin_orbit_eV": null}, "ground_state": {"method": "r²SCAN", "program": "dft", "energy_above_hull_meV_per_atom": 21, "band_gap_eV": 1.5, "band_gap_with_spin_orbit_eV": 1.28, "magnetic_order": "antiferromagnetic"}, "notes_on_the_results": {"notes": ["HSE06 with spin–orbit coupling isn't set up here for magnets. The change that the coupling makes in r²SCAN would leave a gap of 2.54 eV, but what it does to this partly filled shell there needn't hold in HSE06.", "The remaining notes are on the crystal's structure and ground state.", "A non-collinear magnetic order, of which none was calculated, is likely to be lower."]}, "run_times": {"this_property": ["HSE06 single point with band energies (24 atoms, 32 k-points, bands at 7 k-points, spin-polarised): 29 s on 16 vCPUs (AMD EPYC)."]}}